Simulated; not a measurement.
{"formula": "TmPt2Sn", "space_group": "P6_3/mmc", "property": "orbital make-up of the electronic states", "method": {"name": "r²SCAN, with Löwdin's projections of the states", "program": "our DFT code", "known_error": "In our tests on 61 crystals, our DFT code and VASP agreed within 0.05 eV on a centre and 1 point on a share nine times in ten, but another choice of orbitals often changes a share by 10 to 60% of itself, and typically moves a centre by 0.1 eV, or by 0.3 for an early metal's d and 0.7 for a metal's p."}, "notes": ["Our DFT code projects the states on free atoms' orbitals, made orthogonal by Löwdin's method, and our own script averages over energy, so counts and shares are approximate.", "A shell's centre is the mean energy of the middle 80% of its filled states, over all its element's atoms, and its marks are the means around their 10% and 90% points. Its count includes its share of the bonds, so a formally empty shell has one too.", "Energies are from the Fermi level, and states are counted down to −12 eV, or −17 for Tm 5d, Sn 5s and Sn 5p. A shell may have gaps between its marks, so its centre is a mean and needn't be a level. Weight in a distant band can pull a mark far out, and the centre too.", "Densities of states are of both spins, and are converged to about 5%, except beside narrow peaks and in dips. Those at the Fermi level are averaged over about 0.1 eV, so beside a steep edge they take in its tail.", "The rest of the states lies in shells that aren't named, such as most elements' outer s, or in no orbital, as between the atoms. Most metals' empty p shells aren't projected on, so their neighbours' counts and shares take in part of that weight.", "The d shell of Tm is wide enough to take in part of the neighbours' states, so its weight in the filled states and at the Fermi level can be too high.", "These states are calculated without spin–orbit coupling, which would split Pt 5d and Sn 5p.", "The remaining notes are on the crystal's structure and ground state.", "Tm is calculated as trivalent, with its 4f electrons held in the core, so their moment and levels are left out. Its PAW file is pslibrary's, regenerated with an added f projector that was set by agreement with VASP.", "The ground state's values with spin–orbit coupling are our DFT code's without it, plus the changes that VASP finds in r²SCAN, since our DFT code can't add it with our PAW files that hold 4f electrons in the core."], "caution": "The crystal's structure or ground state is in some doubt; see the notes after the results.", "structure": {"cell": {"a": 4.499, "c": 8.968}, "sites": [["Tm", "2c", "1/3", "2/3", 0.25], ["Pt", "4f", "1/3", "2/3", 0.5898], ["Sn", "2a", 0, 0, 0]], "relaxed_in": "r²SCAN", "starting_structure": "a calculated one from the Open Quantum Materials Database"}, "values": {"filled_shells": {"Tm 5d": {"electrons_per_atom": 2.1, "centre_eV": -2.99, "lower_mark_eV": -6.9, "upper_mark_eV": -0.4}, "Pt 5d": {"electrons_per_atom": 9.0, "centre_eV": -3.46, "lower_mark_eV": -5.2, "upper_mark_eV": -1.7}, "Sn 5s": {"electrons_per_atom": 1.3, "centre_eV": -8.26, "lower_mark_eV": -9.9, "upper_mark_eV": -2.1}, "Sn 5p": {"electrons_per_atom": 2.8, "centre_eV": -3.75, "lower_mark_eV": -6.4, "upper_mark_eV": -0.4}}, "states_at_the_fermi_level_per_eV_per_atom": 0.41, "mean_states_per_eV_per_atom_in_ranges_from_the_fermi_level": {"−1.5 to 0 eV": 0.48, "−0.3 to 0 eV": 0.48, "0 to 0.3 eV": 0.31, "0 to 1.5 eV": 0.39}, "shares_at_the_fermi_level_percent": {"Sn 5p": 30, "Tm 5d": 28, "Pt 5d": 23, "Sn 5s": 2, "the rest": 17}, "states_at_the_fermi_level_per_eV_per_atom_of_its_element": {"Tm 5d": 0.46, "Pt 5d": 0.19, "Sn 5s": 0.033, "Sn 5p": 0.5}}, "ground_state": {"method": "r²SCAN", "program": "our DFT code", "energy_above_hull_meV_per_atom": 0, "magnetic_order_without_4f_moments": "none"}, "notes_on_the_results": {"notes": ["Within 1.5 eV of the Fermi level the density of states, per eV and atom and averaged over about 0.1 eV, is highest (0.76) at the lower end of that range. Within 1.5 eV of the Fermi level it is lowest (0.15) at +0.50 eV.", "The remaining notes are on the crystal's structure and ground state.", "Learned potentials relaxed some other structures of this formula and put them higher, and DFT didn't calculate them, so one may still be lower."]}, "run_times": {"this_property": ["Our DFT code, r²SCAN single point with density of states (8 atoms, 324 k-points, 2,312-point k-mesh for the density of states): 24 s on 4 vCPUs (AMD EPYC)."]}}